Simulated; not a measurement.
{"formula": "SrCrC", "space_group": "P4/nmm", "property": "magnetic ground state among collinear orders", "method": {"name": "r²SCAN+rVV10", "program": "dft", "known_error": "On metals of V to Ni other than oxides and halides in our tests, it told rightly whether a magnet has a net moment or is an antiferromagnet in 82 of 96, made strong magnets' net moments 14% too large on average, and gave moments to 13 of 22 that have no magnetic order. Its competing phases and elements may have used any of our builds. Put on one zero, their energies agreed within 0.13 meV per atom in nine of ten, but about one magnetic run in fifty ended in another state."}, "notes": ["The moments are spins alone, and a site's is that within a sphere whose radius is about 0.4 of its atom's shortest bond.", "r²SCAN puts the magnetic metals Cr, Fe and Co too low in energy beside many of their compounds, so one that has been made can seem unstable, most of all where that element is among its competing phases.", "Plain r²SCAN's moments in the antiferromagnetic metals that we tested were about right where the measured ones are large, but 1 to 2 μB too high where those are about 2 μB or less. Plain r²SCAN also gives moments, small or large, to many metals that have no magnetic order."], "caution": "Some of these results are doubtful; see the notes after them.", "structure": {"origin_choice": 2, "cell": {"a": 3.664, "c": 8.831}, "sites": [["Sr", "2c", 0.25, 0.25, 0.2975], ["Cr", "2a", 0.75, 0.25, 0], ["C", "2c", 0.25, 0.25, 0.9047]], "relaxed_in": "r²SCAN+rVV10", "starting_structure": "a calculated one from the Alexandria database"}, "values": {"magnetic_order": "antiferromagnetic", "kind_of_order_is_decided_in_this_method": true, "net_moment_μB_per_formula_unit": 0.0, "site_moments_μB": {"Sr": [0.1, -0.1], "Cr": [1.75, -1.75], "C": [0.21, -0.21]}, "list_of_orders": [{"order": "the ground state's order (spins opposed in none of the Cr–Cr pairs at 2.57 Å and all at 8.91 Å)", "energy_meV_per_magnetic_atom": -10.9}, {"order": "spins opposed in none of the Cr–Cr pairs at 2.57 Å and half at 8.91 Å", "energy_meV_per_magnetic_atom": -5.1}, {"order": "parallel spins", "energy_meV_per_magnetic_atom": 0}, {"order": "spins opposed in all of the Cr–Cr pairs at 2.57 Å and none at 8.91 Å", "energy_meV_per_magnetic_atom": 12.6}]}, "ground_state": {"method": "r²SCAN+rVV10", "program": "dft", "energy_above_hull_meV_per_atom": 135}, "notes_on_the_results": {"notes": ["By their coarse meshes of k-points, the list's energies can be several meV off.", "Spins are parallel out to 8.19 Å, and opposed in all of the Cr–Cr pairs at 8.83 Å and in all at 9.20 Å. The spins form alternating (001) layers, 8.8 Å apart.", "This is the lowest state found from 17 collinear starts. The list's distances and energies, per Cr, are from rougher runs with fewer k-points, on the structure relaxed from parallel spins. With the two compared states relaxed and with the full k-points, this state lies 18.1 meV per Cr below parallel spins. The list leaves out further states, from +16.4 up."]}}